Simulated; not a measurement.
{"formula": "BiInSe3", "space_group": "R3m", "property": "point defect", "of": {"defect": "Bi on In's site"}, "method": {"name": "HSE06 supercell at one k-point, with the atoms held where r²SCAN+rVV10 left them after a search in PBEsol, and corrected for its size", "program": "VASP 6.6.1, with our DFT code for the band gap and the permittivities, and pydefect 0.10.1 for the correction", "known_error": "This sort of defect wasn't checked systematically, but donors' levels deeper than 0.1 eV were 0.3 eV from measured ones on average, and anion vacancies' 0.5 eV."}, "notes": ["Charges from +2 to 0 were calculated, in a supercell of 50 atoms whose images lie 10.7 Å apart. There, at one mean-value k-point, away from Γ, VASP relaxed eight defect structures with PBEsol, and then, with r²SCAN+rVV10, the best at each charge that the defect held. A relaxation stops, often at its first step in the second functional, once it is predicted to gain under 4 meV more in the first or 8 meV in the second, and that gain is counted. One that runs out of steps may have up to 50 meV left. The size correction (after Kumagai and Oba) uses a static permittivity of 13 to 53 by axis.", "Only the nearest neighbours are listed, so longer bonds may be left out.", "The remaining notes are on the crystal's structure and ground state.", "The ground state's two gaps alone don't show whether spin–orbit coupling has inverted the bands.", "Without spin–orbit coupling, the gap in r²SCAN+rVV10 of a compound of Pb, Bi or Po can be far wider than the real one, as it is in PbTe and Bi₂Te₃.", "With spin–orbit coupling a gap in r²SCAN+rVV10 is usually too narrow, unless the bands are inverted, so it needn't be nearer the real one than the gap without."], "caution": "Some of these results are doubtful; see the notes after them.", "structure": {"cell": {"a": 4.046, "c": 28.743}, "sites": [["Bi", "3a", 0, 0, 0], ["In", "3a", 0, 0, 0.2021], ["Se", "3a", 0, 0, 0.3886], ["Se", "3a", 0, 0, 0.5968], ["Se", "3a", 0, 0, 0.8232]], "relaxed_in": "r²SCAN+rVV10", "starting_structure": "a calculated one from the Materials Project"}, "values": {"host_band_gap_eV": 1.22, "stable_charges": [0], "further_charges_may_be_stable": true, "transition_levels": []}, "ground_state": {"method": "r²SCAN+rVV10", "program": "our DFT code", "energy_above_hull_meV_per_atom": 4, "magnetic_order": "none"}, "notes_on_the_results": {"notes": ["VASP then ran HSE06 on one of the defect's structures and on the perfect cell, with the atoms held. Those are the states that were stable in r²SCAN or might become so, and the hybrid hasn't tested any other charge. The valence-band top is the perfect cell's highest level, moved by r²SCAN's step from its k-point to the true top, and the gap of 1.2 eV is HSE06's by our DFT code. These values leave out spin–orbit coupling, which narrows the ground state's gap by 0.51 eV.", "The defect is neutral at every Fermi level, with no level found in the gap. No positive state was found to be stable in the gap. No negative state was found to be stable in the gap.", "Counting from the valence-band top, the study from r²SCAN+rVV10's energies, in the same gap, has no level in the gap.", "At a charge of 0, it has 6 Se at 2.79 to 3.06 Å, where In had 6 Se at 2.68 to 2.93 Å.", "No run was made at a negative charge, since the search stops where PBEsol shows no level of the defect's own for more electrons, so such a state isn't ruled out."]}, "run_times": {"this_property": ["Our DFT code, r²SCAN single point, 2 runs (5 atoms): 8 s (100 k-points) and 16 s (392 k-points) on 4 vCPUs (AMD EPYC).", "Our DFT code, r²SCAN single point with band energies, 3 runs (5 atoms): from 7 s (144 k-points, bands at 4 k-points) to 13 s (100 k-points, bands at 33 k-points) on 4 vCPUs (AMD EPYC), summing to 32 s.", "Our DFT code, HSE06 single point with band energies (5 atoms, 121 k-points, bands at 7 k-points): 2.3 min on 16 vCPUs (AMD EPYC).", "Our DFT code, r²SCAN DFPT Γ-point phonons, permittivity and Born charges with their ground state (5 atoms, 200 k-points, further k-points of its own for the field's response): 36 s on 16 vCPUs (AMD EPYC).", "pydefect, finite-size charge corrections, 3 runs: 2 s each on 4 vCPUs (AMD EPYC), summing to 6 s.", "Its runs, timed or not, include those on the perfect crystal, and the semilocal search for the defect's structures."]}}